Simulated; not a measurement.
{"formula": "Tb2Pd2Sn", "space_group": "P4/mbm", "property": "Mössbauer parameters", "of": {"nucleus": "119Sn"}, "method": {"name": "r²SCAN", "program": "our DFT code", "known_error": "In our tests its isomer shifts missed 27 measured ones by 0.12 mm/s on average, and its splittings were typically a quarter off, and too large for tin(II)."}, "notes": ["The parameters are for atoms at rest. Velocities are for the γ ray of 23.87 keV. The splitting has the sign of eQVzz, for the excited level's tabulated quadrupole moment Q of −132 mb (Stone, IAEA, INDC(NDS)-0833, 2021).", "The isomer shift is against CaSnO₃ or SnO₂, from the density at the nucleus by a straight line that is fitted to the measured shifts of 27 sites. How well it ranks similar crystals hasn't been tested. Any hyperfine field from the 4f moments of Tb is left out.", "Spin–orbit coupling is left out, which can move the gradients at and beside Sn. In our tests it moved some heavy elements' by next to nothing, and Bi's in Bi₂Se₃ by over half.", "The remaining notes are on the crystal's structure and ground state.", "Tb is calculated as trivalent, with its 4f electrons held in the core, so their moment and levels are left out. Its PAW file is pslibrary's, regenerated with an added f projector that was set by agreement with VASP.", "The ground state's values with spin–orbit coupling are our DFT code's without it, plus the changes that VASP finds in r²SCAN, since our DFT code can't add it with our PAW files that hold 4f electrons in the core."], "caution": "The crystal's structure or ground state is in some doubt; see the notes after the results.", "structure": {"cell": {"a": 7.675, "c": 3.72}, "sites": [["Tb", "4g", 0.1748, 0.6748, 0], ["Pd", "4h", 0.3728, 0.8728, 0.5], ["Sn", "2b", 0, 0, 0.5]], "relaxed_in": "r²SCAN", "starting_structure": "a calculated one from the Open Quantum Materials Database"}, "values": {"sites": {"Sn": {"isomer_shift_mm_per_s": 1.83, "quadrupole_splitting_mm_per_s": -0.74, "Vzz_1e21_V_per_m2": 8.88, "asymmetry": 0, "Vzz_axis": "along c"}}}, "ground_state": {"method": "r²SCAN", "program": "our DFT code", "energy_above_hull_meV_per_atom": 0, "magnetic_order_without_4f_moments": "none"}, "notes_on_the_results": {"notes": ["At Sn, a coarser mesh of k-points changes the quadrupole splitting by 0.05 mm/s.", "By Löwdin's projections, Sn's valence shell holds 1.41 s and 3.00 p electrons, of which the p orbital along the axis of Vzz holds 0.91 electrons, and the two across it 1.04 each on average. These counts move charge from anions to cations, so they compare only between sites with like neighbours, and to about 0.03 electron. In our tests an imbalance of under 0.2 electron followed the gradient poorly. In a few test crystals an s electron was worth about +3.6 mm/s of shift, and a p electron −0.4.", "The remaining notes are on the crystal's structure and ground state.", "Learned potentials relaxed some other structures of this formula and put them higher, and DFT didn't calculate them, so one may still be lower."]}, "run_times": {"this_property": ["Our DFT code, r²SCAN single point with electric field gradients, 2 runs (10 atoms): 9 s (882 k-points) and 22 s (1,782 k-points) on 16 vCPUs (AMD EPYC).", "Our DFT code, r²SCAN single point (10 atoms, 400 k-points): 28 s on 4 vCPUs (AMD EPYC).", "Together these used 10 vCPU-minutes."]}}